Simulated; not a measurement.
{"material": "amorphous Zn₀.₈La₀.₂O₁.₁ on GaN", "family": "amorphous insulators on GaN and silicon carbide", "design": {"channel": "GaN", "host": "Zn", "guest": "La", "share": 0.2, "nitrogen": 0}, "what": "one periodic stack of amorphous Zn₀.₈La₀.₂O₁.₁ and GaN(0001), with two interfaces", "formula": "Ga120La12Zn48H18N120O75", "method": "Quenched from the melt with the learned potential PET-MAD, and partly relaxed in r²SCAN with the channel's inner planes held. The barriers use this stack's line-up, HSE06 edges for the channel, and dielectric-dependent PBE0 edges for the vibrating glass. The channel is two mirrored halves, whose backs are capped with hydrogen and face each other across a gap.", "check_against_measurements": {"summary": "Barriers for holes were compared with 18 photoemission values from three groups, mostly of simple oxides on GaN. A change of insulator within one group's values was 0.63 eV off, against 1.03 eV for predicting no change, but among the metal oxides alone it was hardly better than predicting no change. Barriers for electrons failed the same check (1.6 eV off, no better than no change), and oxynitrides, the interface's own dipole and the other properties are unchecked.", "properties": {"barrier for holes": {"bar": "missed, with an error in a change of 0.63 eV, where 0.5 was allowed and predicting no change gives 1.03", "least_change_taken_as_resolved": "0.65 eV"}}, "failed": {"barrier for electrons": "an error in a change of 1.63 eV, against a bar of 0.50 and 1.60 for predicting no change"}}, "known_limit": "Against 12 measured cases on GaN and SiC, ten of this method's conduction edges were within about 0.8 eV, as often high as low. MgO's was about 3 eV too low, and that of an oxide of Al and Ti 1.5 eV too high. So a change in the barrier for electrons between insulators was no better than predicting none.", "caveats": ["By our own rule, a cell is partly crystallised if its cations' strongest Bragg peak is over half a perfect crystal's. Glassy ones have 0.15 to 0.4 of it, and some lie between.", "The hybrid's gaps of these glasses can miss those of real films by about 2 eV either way. Silica's is 9.9 eV against a measured 8.9 (Afanas'ev and Stesmans, 2000), and MgO's barriers on GaN are 2.3 eV for holes and 0.1 for electrons, against a measured 1.2 and 2.8 (Supardan and colleagues, 2019)."], "against_photoemission": "This very pair wasn't compared. In the check's ZnO on GaN, the barrier for holes is 0.71 eV below one group's measured value. This design may miss by another amount.", "quench_ps": 14.1, "partly_crystallised": false, "strongest_bragg_peak_of_the_cations": 0.351, "barriers_ev": {"electrons": 0.961, "holes": -0.479}, "r2scan_gap_at_one_k_point_ev": 0.962, "largest_force_left_ev_angstrom": 0.066, "structure_from_learned_potential": {"lattice_angstrom": [[9.567, 5.524, 0.0], [-9.567, 5.524, 0.0], [0.0, 0.0, 48.179]], "sites_fractional": [["Ga", 0.9958, 0.4993, 0.5832], ["Ga", 0.1682, 0.8357, 0.5827], ["Ga", 0.997, 0.9963, 0.5815], ["Ga", 0.1638, 0.3317, 0.5808], ["Ga", 0.3333, 0.667, 0.5807], ["Ga", 0.3331, 0.1674, 0.5816], ["Ga", 0.5001, 0.498, 0.5814], ["Ga", 0.6665, 0.8333, 0.5814], ["Ga", 0.5026, 0.0, 0.5814], ["Ga", 0.6624, 0.33, 0.5823], ["Ga", 0.8321, 0.6643, 0.5822], ["Ga", 0.833, 0.1668, 0.5832], ["N", 0.1644, 0.6667, 0.5699], ["N", 0.334, 0.9997, 0.5693], ["N", 0.1638, 0.1637, 0.5688], ["N", 0.3328, 0.4993, 0.5688], ["N", 0.5, 0.8324, 0.5685], ["N", 0.4981, 0.332, 0.5684], ["N", 0.6669, 0.6664, 0.569], ["N", 0.833, 0.0001, 0.569], ["N", 0.6675, 0.1663, 0.5688], ["N", 0.8304, 0.4978, 0.5692], ["N", 0.0001, 0.831, 0.5694], ["N", 0.9979, 0.3347, 0.5694], ["Ga", 0.1658, 0.6665, 0.5286], ["Ga", 0.3334, 0.9999, 0.5284], ["Ga", 0.1664, 0.1662, 0.5282], ["Ga", 0.3335, 0.4998, 0.5281], ["Ga", 0.5003, 0.8335, 0.5279], ["Ga", 0.5, 0.3331, 0.5281], ["Ga", 0.6669, 0.6667, 0.5283], ["Ga", 0.8334, 0.0005, 0.5283], ["Ga", 0.6672, 0.1669, 0.5284], ["Ga", 0.833, 0.4995, 0.5286], ["Ga", 0.0001, 0.8329, 0.5284], ["Ga", 0.9992, 0.3335, 0.5286], ["N", 0.0, 0.5, 0.5152], ["N", 0.1667, 0.8333, 0.5152], ["N", 0.0, 0.0, 0.5152], ["N", 0.1667, 0.3333, 0.5152], ["N", 0.3333, 0.6667, 0.5152], ["N", 0.3333, 0.1667, 0.5152], ["N", 0.5, 0.5, 0.5152], ["N", 0.6667, 0.8333, 0.5152], ["N", 0.5, 0.0, 0.5152], ["N", 0.6667, 0.3333, 0.5152], ["N", 0.8333, 0.6667, 0.5152], ["N", 0.8333, 0.1667, 0.5152], ["Ga", 0.0, 0.5, 0.4745], ["Ga", 0.1667, 0.8333, 0.4745], ["Ga", 0.0, 0.0, 0.4745], ["Ga", 0.1667, 0.3333, 0.4745], ["Ga", 0.3333, 0.6667, 0.4745], ["Ga", 0.3333, 0.1667, 0.4745], ["Ga", 0.5, 0.5, 0.4745], ["Ga", 0.6667, 0.8333, 0.4745], ["Ga", 0.5, 0.0, 0.4745], ["Ga", 0.6667, 0.3333, 0.4745], ["Ga", 0.8333, 0.6667, 0.4745], ["Ga", 0.8333, 0.1667, 0.4745], ["N", 0.1667, 0.6667, 0.4613], ["N", 0.3333, 1.0, 0.4613], ["N", 0.1667, 0.1667, 0.4613], ["N", 0.3333, 0.5, 0.4613], ["N", 0.5, 0.8333, 0.4613], ["N", 0.5, 0.3333, 0.4613], ["N", 0.6667, 0.6667, 0.4613], ["N", 0.8333, 1.0, 0.4613], ["N", 0.6667, 0.1667, 0.4613], ["N", 0.8333, 0.5, 0.4613], ["N", 0.0, 0.8333, 0.4613], ["N", 1.0, 0.3333, 0.4613], ["Ga", 0.1667, 0.6667, 0.4206], ["Ga", 0.3333, 1.0, 0.4206], ["Ga", 0.1667, 0.1667, 0.4206], ["Ga", 0.3333, 0.5, 0.4206], ["Ga", 0.5, 0.8333, 0.4206], ["Ga", 0.5, 0.3333, 0.4206], ["Ga", 0.6667, 0.6667, 0.4206], ["Ga", 0.8333, 1.0, 0.4206], ["Ga", 0.6667, 0.1667, 0.4206], ["Ga", 0.8333, 0.5, 0.4206], ["Ga", 0.0, 0.8333, 0.4206], ["Ga", 1.0, 0.3333, 0.4206], ["N", 0.0, 0.5, 0.4074], ["N", 0.1667, 0.8333, 0.4074], ["N", 0.0, 0.0, 0.4074], ["N", 0.1667, 0.3333, 0.4074], ["N", 0.3333, 0.6667, 0.4074], ["N", 0.3333, 0.1667, 0.4074], ["N", 0.5, 0.5, 0.4074], ["N", 0.6667, 0.8333, 0.4074], ["N", 0.5, 0.0, 0.4074], ["N", 0.6667, 0.3333, 0.4074], ["N", 0.8333, 0.6667, 0.4074], ["N", 0.8333, 0.1667, 0.4074], ["Ga", 0.0, 0.5, 0.3667], ["Ga", 0.1667, 0.8333, 0.3667], ["Ga", 0.0, 0.0, 0.3667], ["Ga", 0.1667, 0.3333, 0.3667], ["Ga", 0.3333, 0.6667, 0.3667], ["Ga", 0.3333, 0.1667, 0.3667], ["Ga", 0.5, 0.5, 0.3667], ["Ga", 0.6667, 0.8333, 0.3667], ["Ga", 0.5, 0.0, 0.3667], ["Ga", 0.6667, 0.3333, 0.3667], ["Ga", 0.8333, 0.6667, 0.3667], ["Ga", 0.8333, 0.1667, 0.3667], ["N", 0.1667, 0.6667, 0.3534], ["N", 0.3333, 1.0, 0.3534], ["N", 0.1667, 0.1667, 0.3534], ["N", 0.3333, 0.5, 0.3534], ["N", 0.5, 0.8333, 0.3534], ["N", 0.5, 0.3333, 0.3534], ["N", 0.6667, 0.6667, 0.3534], ["N", 0.8333, 1.0, 0.3534], ["N", 0.6667, 0.1667, 0.3534], ["N", 0.8333, 0.5, 0.3534], ["N", 0.0, 0.8333, 0.3534], ["N", 1.0, 0.3333, 0.3534], ["H", 0.3333, 1.0, 0.3323], ["H", 0.1667, 0.1667, 0.3323], ["H", 0.3333, 0.5, 0.3323], ["H", 0.5, 0.8333, 0.3323], ["H", 0.6667, 0.6667, 0.3323], ["H", 0.6667, 0.1667, 0.3323], ["H", 0.8333, 0.5, 0.3323], ["H", 0.0, 0.8333, 0.3323], ["H", 1.0, 0.3333, 0.3323], ["Ga", 0.0058, 0.5028, 0.0006], ["Ga", 0.1674, 0.8374, 0.9991], ["Ga", 0.0013, 0.0169, 0.0023], ["Ga", 0.1509, 0.3179, 0.0014], ["Ga", 0.3316, 0.6662, 0.9991], ["Ga", 0.3411, 0.1709, 0.0003], ["Ga", 0.5013, 0.5002, 0.0004], ["Ga", 0.6678, 0.8307, 0.0012], ["Ga", 0.502, 0.9989, 0.0003], ["Ga", 0.6715, 0.3354, 0.0007], ["Ga", 0.8361, 0.6674, 0.9994], ["Ga", 0.8527, 0.1687, 0.0016], ["N", 0.1694, 0.6722, 0.0131], ["N", 0.3373, 0.002, 0.0131], ["N", 0.1759, 0.168, 0.0148], ["N", 0.3262, 0.4928, 0.011], ["N", 0.4993, 0.8311, 0.0131], ["N", 0.5059, 0.3365, 0.0136], ["N", 0.6679, 0.6642, 0.0136], ["N", 0.8293, 0.9961, 0.0155], ["N", 0.6759, 0.1666, 0.0112], ["N", 0.8374, 0.5023, 0.0133], ["N", 0.0001, 0.842, 0.0116], ["N", 0.002, 0.3399, 0.016], ["Ga", 0.1672, 0.6675, 0.0537], ["Ga", 0.3334, 0.9999, 0.0537], ["Ga", 0.1684, 0.167, 0.055], ["Ga", 0.3323, 0.4993, 0.0533], ["Ga", 0.4997, 0.8329, 0.0538], ["Ga", 0.5007, 0.3338, 0.0542], ["Ga", 0.6673, 0.6663, 0.054], ["Ga", 0.8324, 0.9991, 0.0553], ["Ga", 0.6681, 0.1666, 0.0535], ["Ga", 0.8342, 0.5005, 0.0539], ["Ga", 0.0, 0.8342, 0.0534], ["Ga", 0.0003, 0.3347, 0.0554], ["N", 0.0, 0.5, 0.0672], ["N", 0.1667, 0.8333, 0.0672], ["N", 0.0, 0.0, 0.0672], ["N", 0.1667, 0.3333, 0.0672], ["N", 0.3333, 0.6667, 0.0672], ["N", 0.3333, 0.1667, 0.0672], ["N", 0.5, 0.5, 0.0672], ["N", 0.6667, 0.8333, 0.0672], ["N", 0.5, 0.0, 0.0672], ["N", 0.6667, 0.3333, 0.0672], ["N", 0.8333, 0.6667, 0.0672], ["N", 0.8333, 0.1667, 0.0672], ["Ga", 0.0, 0.5, 0.1078], ["Ga", 0.1667, 0.8333, 0.1078], ["Ga", 0.0, 0.0, 0.1078], ["Ga", 0.1667, 0.3333, 0.1078], ["Ga", 0.3333, 0.6667, 0.1078], ["Ga", 0.3333, 0.1667, 0.1078], ["Ga", 0.5, 0.5, 0.1078], ["Ga", 0.6667, 0.8333, 0.1078], ["Ga", 0.5, 0.0, 0.1078], ["Ga", 0.6667, 0.3333, 0.1078], ["Ga", 0.8333, 0.6667, 0.1078], ["Ga", 0.8333, 0.1667, 0.1078], ["N", 0.1667, 0.6667, 0.1211], ["N", 0.3333, 1.0, 0.1211], ["N", 0.1667, 0.1667, 0.1211], ["N", 0.3333, 0.5, 0.1211], ["N", 0.5, 0.8333, 0.1211], ["N", 0.5, 0.3333, 0.1211], ["N", 0.6667, 0.6667, 0.1211], ["N", 0.8333, 1.0, 0.1211], ["N", 0.6667, 0.1667, 0.1211], ["N", 0.8333, 0.5, 0.1211], ["N", 0.0, 0.8333, 0.1211], ["N", 1.0, 0.3333, 0.1211], ["Ga", 0.1667, 0.6667, 0.1617], ["Ga", 0.3333, 1.0, 0.1617], ["Ga", 0.1667, 0.1667, 0.1617], ["Ga", 0.3333, 0.5, 0.1617], ["Ga", 0.5, 0.8333, 0.1617], ["Ga", 0.5, 0.3333, 0.1617], ["Ga", 0.6667, 0.6667, 0.1617], ["Ga", 0.8333, 1.0, 0.1617], ["Ga", 0.6667, 0.1667, 0.1617], ["Ga", 0.8333, 0.5, 0.1617], ["Ga", 0.0, 0.8333, 0.1617], ["Ga", 1.0, 0.3333, 0.1617], ["N", 0.0, 0.5, 0.175], ["N", 0.1667, 0.8333, 0.175], ["N", 0.0, 0.0, 0.175], ["N", 0.1667, 0.3333, 0.175], ["N", 0.3333, 0.6667, 0.175], ["N", 0.3333, 0.1667, 0.175], ["N", 0.5, 0.5, 0.175], ["N", 0.6667, 0.8333, 0.175], ["N", 0.5, 0.0, 0.175], ["N", 0.6667, 0.3333, 0.175], ["N", 0.8333, 0.6667, 0.175], ["N", 0.8333, 0.1667, 0.175], ["Ga", 0.0, 0.5, 0.2156], ["Ga", 0.1667, 0.8333, 0.2156], ["Ga", 0.0, 0.0, 0.2156], ["Ga", 0.1667, 0.3333, 0.2156], ["Ga", 0.3333, 0.6667, 0.2156], ["Ga", 0.3333, 0.1667, 0.2156], ["Ga", 0.5, 0.5, 0.2156], ["Ga", 0.6667, 0.8333, 0.2156], ["Ga", 0.5, 0.0, 0.2156], ["Ga", 0.6667, 0.3333, 0.2156], ["Ga", 0.8333, 0.6667, 0.2156], ["Ga", 0.8333, 0.1667, 0.2156], ["N", 0.1667, 0.6667, 0.2289], ["N", 0.3333, 1.0, 0.2289], ["N", 0.1667, 0.1667, 0.2289], ["N", 0.3333, 0.5, 0.2289], ["N", 0.5, 0.8333, 0.2289], ["N", 0.5, 0.3333, 0.2289], ["N", 0.6667, 0.6667, 0.2289], ["N", 0.8333, 1.0, 0.2289], ["N", 0.6667, 0.1667, 0.2289], ["N", 0.8333, 0.5, 0.2289], ["N", 0.0, 0.8333, 0.2289], ["N", 1.0, 0.3333, 0.2289], ["H", 0.3333, 1.0, 0.2501], ["H", 0.1667, 0.1667, 0.2501], ["H", 0.3333, 0.5, 0.2501], ["H", 0.5, 0.8333, 0.2501], ["H", 0.6667, 0.6667, 0.2501], ["H", 0.6667, 0.1667, 0.2501], ["H", 0.8333, 0.5, 0.2501], ["H", 0.0, 0.8333, 0.2501], ["H", 1.0, 0.3333, 0.2501], ["O", 0.4729, 0.9746, 0.871], ["Zn", 0.5303, 0.847, 0.9463], ["Zn", 0.8701, 0.5687, 0.7495], ["O", 0.772, 0.7383, 0.9099], ["O", 0.0384, 0.3143, 0.87], ["O", 0.6833, 0.8355, 0.9635], ["O", 0.0018, 0.1734, 0.9759], ["O", 0.7646, 0.7028, 0.8526], ["Zn", 0.2945, 0.5596, 0.7617], ["O", 0.8329, 0.1628, 0.6215], ["O", 0.0128, 0.4831, 0.9631], ["Zn", 0.0227, 0.4371, 0.7315], ["Zn", 0.67, 0.8416, 0.6927], ["O", 0.4899, 0.8219, 0.6775], ["Zn", 0.2653, 0.7905, 0.7431], ["O", 0.6581, 0.4252, 0.8305], ["O", 0.0621, 0.6328, 0.7306], ["Zn", 0.6237, 0.9951, 0.8935], ["O", 0.5279, 0.7916, 0.909], ["Zn", 0.5202, 0.2483, 0.8204], ["Zn", 0.333, 0.015, 0.9456], ["O", 0.6461, 0.0861, 0.7142], ["O", 0.0249, 0.7469, 0.901], ["Zn", 0.4518, 0.7797, 0.7851], ["O", 0.5565, 0.4046, 0.9059], ["Zn", 0.4106, 0.0159, 0.7887], ["O", 0.3447, 0.6759, 0.9605], ["Zn", 0.9572, 0.0501, 0.8743], ["Zn", 0.3814, 0.5441, 0.9416], ["Zn", 0.852, 0.4785, 0.8152], ["O", 0.4838, 0.1224, 0.6665], ["Zn", 0.4111, 0.3952, 0.8849], ["Zn", 0.3352, 0.5033, 0.6334], ["O", 0.0837, 0.0457, 0.7294], ["O", 0.698, 0.4588, 0.6723], ["La", 0.9105, 0.9301, 0.7652], ["Zn", 0.5762, 0.6373, 0.7407], ["Zn", 0.1685, 0.3061, 0.8451], ["O", 0.7484, 0.1307, 0.9199], ["O", 0.9052, 0.6227, 0.787], ["Zn", 0.9932, 0.8229, 0.6395], ["Zn", 0.8495, 0.4885, 0.947], ["O", 0.9905, 0.5126, 0.6223], ["O", 0.8301, 0.6634, 0.6213], ["O", 0.7986, 0.2763, 0.67], ["Zn", 0.1046, 0.7304, 0.6947], ["O", 0.3629, 0.3892, 0.8476], ["O", 0.0486, 0.8957, 0.8007], ["La", 0.4577, 0.3254, 0.658], ["O", 0.406, 0.2389, 0.7158], ["Zn", 0.6826, 0.7838, 0.8801], ["O", 0.017, 0.3049, 0.7035], ["La", 0.6437, 0.3036, 0.7117], ["O", 0.2194, 0.6667, 0.8805], ["O", 0.8278, 0.3711, 0.7426], ["Zn", 0.9105, 0.8348, 0.8298], ["Zn", 0.2676, 0.0454, 0.7294], ["O", 0.3336, 0.6691, 0.62], ["O", 0.2529, 0.9401, 0.7644], ["Zn", 0.8073, 0.481, 0.6391], ["O", 0.2368, 0.6818, 0.7823], ["O", 0.6499, 0.3236, 0.6202], ["O", 0.3241, 0.1623, 0.6201], ["Zn", 0.1705, 0.6761, 0.6369], ["O", 0.5136, 0.5115, 0.9613], ["Zn", 0.3506, 0.0132, 0.6375], ["O", 0.4623, 0.8549, 0.7485], ["La", 0.7704, 0.0631, 0.8201], ["O", 0.8791, 0.3142, 0.8068], ["O", 0.5004, 0.5006, 0.6201], ["O", 0.4841, 0.6176, 0.7794], ["O", 0.2757, 0.8987, 0.7067], ["O", 0.8406, 0.6535, 0.961], ["Zn", 0.6553, 0.9727, 0.7448], ["O", 0.5196, 0.9306, 0.8106], ["Zn", 0.4775, 0.8468, 0.8461], ["O", 0.1316, 0.3788, 0.7567], ["O", 0.9711, 0.7902, 0.6796], ["Zn", 0.1519, 0.1556, 0.6346], ["Zn", 0.6649, 0.6658, 0.6369], ["Zn", 0.1063, 0.7607, 0.787], ["La", 0.9912, 0.279, 0.9199], ["Zn", 0.4648, 0.9722, 0.6944], ["O", 0.172, 0.153, 0.6731], ["O", 0.7633, 0.9842, 0.8672], ["O", 0.9587, 0.5697, 0.8482], ["O", 0.4974, 0.9992, 0.9607], ["O", 0.1639, 0.6119, 0.6738], ["O", 0.7748, 0.8661, 0.8063], ["Zn", 0.3549, 0.6279, 0.6897], ["Zn", 0.0158, 0.9891, 0.6911], ["O", 0.1742, 0.8448, 0.6231], ["O", 0.9891, 0.9841, 0.6209], ["O", 0.0639, 0.9879, 0.855], ["O", 0.3101, 0.4476, 0.6712], ["O", 0.1672, 0.3292, 0.6192], ["Zn", 0.6849, 0.6777, 0.9447], ["Zn", 0.6621, 0.1732, 0.6409], ["Zn", 0.0574, 0.4952, 0.8647], ["O", 0.7131, 0.5685, 0.7305], ["O", 0.9232, 0.4639, 0.9118], ["O", 0.0702, 0.1868, 0.8131], ["La", 0.5788, 0.5872, 0.8213], ["La", 0.2281, 0.3032, 0.7158], ["Zn", 0.8256, 0.1538, 0.697], ["O", 0.1652, 0.8454, 0.9611], ["O", 0.2577, 0.9908, 0.9102], ["La", 0.0038, 0.8952, 0.9286], ["O", 0.8469, 0.0041, 0.6778], ["O", 0.5055, 0.9943, 0.62], ["O", 0.5027, 0.6943, 0.8548], ["La", 0.1476, 0.6687, 0.9266], ["O", 0.7176, 0.8368, 0.7322], ["O", 0.6686, 0.3344, 0.9613], ["La", 0.2325, 0.9092, 0.8679], ["Zn", 0.6513, 0.1721, 0.9446], ["Zn", 0.3752, 0.6395, 0.8864], ["O", 0.0102, 0.0906, 0.9118], ["Zn", 0.1691, 0.0777, 0.8182], ["La", 0.802, 0.5571, 0.8822], ["Zn", 0.0286, 0.303, 0.7888], ["O", 0.344, 0.0844, 0.8246], ["Zn", 0.8293, 0.0002, 0.6377], ["O", 0.5746, 0.1953, 0.7849], ["O", 0.666, 0.8338, 0.6204], ["La", 0.0274, 0.3618, 0.6566], ["Zn", 0.7741, 0.6401, 0.6929], ["Zn", 0.4985, 0.3395, 0.9421], ["Zn", 0.7558, 0.2438, 0.773], ["O", 0.2961, 0.4606, 0.9085], ["Zn", 0.5025, 0.8329, 0.6378], ["O", 0.8132, 0.0897, 0.7697], ["O", 0.3531, 0.1842, 0.9622], ["O", 0.6381, 0.674, 0.6749], ["O", 0.3827, 0.5599, 0.7253]]}, "structure_after_r2scan": {"lattice_angstrom": [[9.567, 5.524, 0.0], [-9.567, 5.524, 0.0], [0.0, 0.0, 48.179]], "sites_fractional": [["Ga", 0.9926, 0.4973, 0.5835], ["Ga", 0.1656, 0.834, 0.5828], ["Ga", 0.9939, 0.9943, 0.5816], ["Ga", 0.1607, 0.3298, 0.5812], ["Ga", 0.3305, 0.665, 0.5809], ["Ga", 0.3305, 0.1659, 0.5819], ["Ga", 0.4972, 0.496, 0.5818], ["Ga", 0.6638, 0.8316, 0.5816], ["Ga", 0.5001, 0.9981, 0.5816], ["Ga", 0.66, 0.3279, 0.5823], ["Ga", 0.8293, 0.6621, 0.5822], ["Ga", 0.8302, 0.1649, 0.5835], ["N", 0.1619, 0.6651, 0.5698], ["N", 0.3317, 0.9984, 0.5692], ["N", 0.1613, 0.1622, 0.5688], ["N", 0.3301, 0.4974, 0.5688], ["N", 0.4974, 0.8305, 0.5684], ["N", 0.4956, 0.3305, 0.5684], ["N", 0.6642, 0.6646, 0.569], ["N", 0.8304, 0.9985, 0.5689], ["N", 0.6651, 0.1641, 0.5687], ["N", 0.8281, 0.4963, 0.569], ["N", 0.9977, 0.8294, 0.5693], ["N", 0.9952, 0.3331, 0.5693], ["Ga", 0.1654, 0.6663, 0.5289], ["Ga", 0.3332, 0.9998, 0.5287], ["Ga", 0.1661, 0.1661, 0.5284], ["Ga", 0.3332, 0.4996, 0.5284], ["Ga", 0.5, 0.8333, 0.5282], ["Ga", 0.4997, 0.333, 0.5283], ["Ga", 0.6666, 0.6665, 0.5285], ["Ga", 0.833, 0.0004, 0.5286], ["Ga", 0.667, 0.1666, 0.5286], ["Ga", 0.8327, 0.4994, 0.5287], ["Ga", 0.9998, 0.8327, 0.5286], ["Ga", 0.9988, 0.3334, 0.5288], ["N", 0.0, 0.5, 0.5152], ["N", 0.1667, 0.8333, 0.5152], ["N", 0.0, 0.0, 0.5152], ["N", 0.1667, 0.3333, 0.5152], ["N", 0.3333, 0.6667, 0.5152], ["N", 0.3333, 0.1667, 0.5152], ["N", 0.5, 0.5, 0.5152], ["N", 0.6667, 0.8333, 0.5152], ["N", 0.5, 0.0, 0.5152], ["N", 0.6667, 0.3333, 0.5152], ["N", 0.8333, 0.6667, 0.5152], ["N", 0.8333, 0.1667, 0.5152], ["Ga", 0.0, 0.5, 0.4745], ["Ga", 0.1667, 0.8333, 0.4745], ["Ga", 0.0, 0.0, 0.4745], ["Ga", 0.1667, 0.3333, 0.4745], ["Ga", 0.3333, 0.6667, 0.4745], ["Ga", 0.3333, 0.1667, 0.4745], ["Ga", 0.5, 0.5, 0.4745], ["Ga", 0.6667, 0.8333, 0.4745], ["Ga", 0.5, 0.0, 0.4745], ["Ga", 0.6667, 0.3333, 0.4745], ["Ga", 0.8333, 0.6667, 0.4745], ["Ga", 0.8333, 0.1667, 0.4745], ["N", 0.1667, 0.6667, 0.4613], ["N", 0.3333, 1.0, 0.4613], ["N", 0.1667, 0.1667, 0.4613], ["N", 0.3333, 0.5, 0.4613], ["N", 0.5, 0.8333, 0.4613], ["N", 0.5, 0.3333, 0.4613], ["N", 0.6667, 0.6667, 0.4613], ["N", 0.8333, 1.0, 0.4613], ["N", 0.6667, 0.1667, 0.4613], ["N", 0.8333, 0.5, 0.4613], ["N", 0.0, 0.8333, 0.4613], ["N", 1.0, 0.3333, 0.4613], ["Ga", 0.1667, 0.6667, 0.4206], ["Ga", 0.3333, 1.0, 0.4206], ["Ga", 0.1667, 0.1667, 0.4206], ["Ga", 0.3333, 0.5, 0.4206], ["Ga", 0.5, 0.8333, 0.4206], ["Ga", 0.5, 0.3333, 0.4206], ["Ga", 0.6667, 0.6667, 0.4206], ["Ga", 0.8333, 1.0, 0.4206], ["Ga", 0.6667, 0.1667, 0.4206], ["Ga", 0.8333, 0.5, 0.4206], ["Ga", 0.0, 0.8333, 0.4206], ["Ga", 1.0, 0.3333, 0.4206], ["N", 0.0, 0.5, 0.4074], ["N", 0.1667, 0.8333, 0.4074], ["N", 0.0, 0.0, 0.4074], ["N", 0.1667, 0.3333, 0.4074], ["N", 0.3333, 0.6667, 0.4074], ["N", 0.3333, 0.1667, 0.4074], ["N", 0.5, 0.5, 0.4074], ["N", 0.6667, 0.8333, 0.4074], ["N", 0.5, 0.0, 0.4074], ["N", 0.6667, 0.3333, 0.4074], ["N", 0.8333, 0.6667, 0.4074], ["N", 0.8333, 0.1667, 0.4074], ["Ga", 0.0, 0.5, 0.3667], ["Ga", 0.1667, 0.8333, 0.3667], ["Ga", 0.0, 0.0, 0.3667], ["Ga", 0.1667, 0.3333, 0.3667], ["Ga", 0.3333, 0.6667, 0.3667], ["Ga", 0.3333, 0.1667, 0.3667], ["Ga", 0.5, 0.5, 0.3667], ["Ga", 0.6667, 0.8333, 0.3667], ["Ga", 0.5, 0.0, 0.3667], ["Ga", 0.6667, 0.3333, 0.3667], ["Ga", 0.8333, 0.6667, 0.3667], ["Ga", 0.8333, 0.1667, 0.3667], ["N", 0.1667, 0.6667, 0.3534], ["N", 0.3333, 1.0, 0.3534], ["N", 0.1667, 0.1667, 0.3534], ["N", 0.3333, 0.5, 0.3534], ["N", 0.5, 0.8333, 0.3534], ["N", 0.5, 0.3333, 0.3534], ["N", 0.6667, 0.6667, 0.3534], ["N", 0.8333, 1.0, 0.3534], ["N", 0.6667, 0.1667, 0.3534], ["N", 0.8333, 0.5, 0.3534], ["N", 0.0, 0.8333, 0.3534], ["N", 1.0, 0.3333, 0.3534], ["H", 0.3333, 1.0, 0.3323], ["H", 0.1667, 0.1667, 0.3323], ["H", 0.3333, 0.5, 0.3323], ["H", 0.5, 0.8333, 0.3323], ["H", 0.6667, 0.6667, 0.3323], ["H", 0.6667, 0.1667, 0.3323], ["H", 0.8333, 0.5, 0.3323], ["H", 0.0, 0.8333, 0.3323], ["H", 1.0, 0.3333, 0.3323], ["Ga", 0.0076, 0.5043, 0.0001], ["Ga", 0.1688, 0.8389, 0.9982], ["Ga", 0.003, 0.0189, 0.0018], ["Ga", 0.1524, 0.3191, 0.001], ["Ga", 0.3332, 0.6692, 0.999], ["Ga", 0.3429, 0.1731, 0.0003], ["Ga", 0.5039, 0.5026, 0.0003], ["Ga", 0.6695, 0.8324, 0.001], ["Ga", 0.5033, 0.001, 0.9999], ["Ga", 0.6738, 0.3378, 0.0004], ["Ga", 0.8375, 0.6695, 0.9989], ["Ga", 0.8542, 0.1699, 0.0011], ["N", 0.1706, 0.6741, 0.013], ["N", 0.3383, 0.0032, 0.0129], ["N", 0.1773, 0.1697, 0.0149], ["N", 0.3283, 0.4951, 0.011], ["N", 0.5013, 0.8337, 0.0132], ["N", 0.5082, 0.3386, 0.0137], ["N", 0.6701, 0.6665, 0.0138], ["N", 0.8312, 0.9979, 0.0154], ["N", 0.6773, 0.1685, 0.0112], ["N", 0.8396, 0.5045, 0.0132], ["N", 0.0023, 0.8438, 0.0114], ["N", 0.0034, 0.3409, 0.0158], ["Ga", 0.1673, 0.6679, 0.0534], ["Ga", 0.3334, 0.9999, 0.0534], ["Ga", 0.1685, 0.1672, 0.0548], ["Ga", 0.3322, 0.4993, 0.053], ["Ga", 0.4999, 0.8334, 0.0536], ["Ga", 0.501, 0.3341, 0.0539], ["Ga", 0.6677, 0.6666, 0.0539], ["Ga", 0.8325, 0.9993, 0.0551], ["Ga", 0.6684, 0.1668, 0.0531], ["Ga", 0.8344, 0.5009, 0.0535], ["Ga", 0.0003, 0.8346, 0.0529], ["Ga", 0.0003, 0.3348, 0.0551], ["N", 0.0, 0.5, 0.0672], ["N", 0.1667, 0.8333, 0.0672], ["N", 0.0, 0.0, 0.0672], ["N", 0.1667, 0.3333, 0.0672], ["N", 0.3333, 0.6667, 0.0672], ["N", 0.3333, 0.1667, 0.0672], ["N", 0.5, 0.5, 0.0672], ["N", 0.6667, 0.8333, 0.0672], ["N", 0.5, 0.0, 0.0672], ["N", 0.6667, 0.3333, 0.0672], ["N", 0.8333, 0.6667, 0.0672], ["N", 0.8333, 0.1667, 0.0672], ["Ga", 0.0, 0.5, 0.1078], ["Ga", 0.1667, 0.8333, 0.1078], ["Ga", 0.0, 0.0, 0.1078], ["Ga", 0.1667, 0.3333, 0.1078], ["Ga", 0.3333, 0.6667, 0.1078], ["Ga", 0.3333, 0.1667, 0.1078], ["Ga", 0.5, 0.5, 0.1078], ["Ga", 0.6667, 0.8333, 0.1078], ["Ga", 0.5, 0.0, 0.1078], ["Ga", 0.6667, 0.3333, 0.1078], ["Ga", 0.8333, 0.6667, 0.1078], ["Ga", 0.8333, 0.1667, 0.1078], ["N", 0.1667, 0.6667, 0.1211], ["N", 0.3333, 1.0, 0.1211], ["N", 0.1667, 0.1667, 0.1211], ["N", 0.3333, 0.5, 0.1211], ["N", 0.5, 0.8333, 0.1211], ["N", 0.5, 0.3333, 0.1211], ["N", 0.6667, 0.6667, 0.1211], ["N", 0.8333, 1.0, 0.1211], ["N", 0.6667, 0.1667, 0.1211], ["N", 0.8333, 0.5, 0.1211], ["N", 0.0, 0.8333, 0.1211], ["N", 1.0, 0.3333, 0.1211], ["Ga", 0.1667, 0.6667, 0.1617], ["Ga", 0.3333, 1.0, 0.1617], ["Ga", 0.1667, 0.1667, 0.1617], ["Ga", 0.3333, 0.5, 0.1617], ["Ga", 0.5, 0.8333, 0.1617], ["Ga", 0.5, 0.3333, 0.1617], ["Ga", 0.6667, 0.6667, 0.1617], ["Ga", 0.8333, 1.0, 0.1617], ["Ga", 0.6667, 0.1667, 0.1617], ["Ga", 0.8333, 0.5, 0.1617], ["Ga", 0.0, 0.8333, 0.1617], ["Ga", 1.0, 0.3333, 0.1617], ["N", 0.0, 0.5, 0.175], ["N", 0.1667, 0.8333, 0.175], ["N", 0.0, 0.0, 0.175], ["N", 0.1667, 0.3333, 0.175], ["N", 0.3333, 0.6667, 0.175], ["N", 0.3333, 0.1667, 0.175], ["N", 0.5, 0.5, 0.175], ["N", 0.6667, 0.8333, 0.175], ["N", 0.5, 0.0, 0.175], ["N", 0.6667, 0.3333, 0.175], ["N", 0.8333, 0.6667, 0.175], ["N", 0.8333, 0.1667, 0.175], ["Ga", 0.0, 0.5, 0.2156], ["Ga", 0.1667, 0.8333, 0.2156], ["Ga", 0.0, 0.0, 0.2156], ["Ga", 0.1667, 0.3333, 0.2156], ["Ga", 0.3333, 0.6667, 0.2156], ["Ga", 0.3333, 0.1667, 0.2156], ["Ga", 0.5, 0.5, 0.2156], ["Ga", 0.6667, 0.8333, 0.2156], ["Ga", 0.5, 0.0, 0.2156], ["Ga", 0.6667, 0.3333, 0.2156], ["Ga", 0.8333, 0.6667, 0.2156], ["Ga", 0.8333, 0.1667, 0.2156], ["N", 0.1667, 0.6667, 0.2289], ["N", 0.3333, 1.0, 0.2289], ["N", 0.1667, 0.1667, 0.2289], ["N", 0.3333, 0.5, 0.2289], ["N", 0.5, 0.8333, 0.2289], ["N", 0.5, 0.3333, 0.2289], ["N", 0.6667, 0.6667, 0.2289], ["N", 0.8333, 1.0, 0.2289], ["N", 0.6667, 0.1667, 0.2289], ["N", 0.8333, 0.5, 0.2289], ["N", 0.0, 0.8333, 0.2289], ["N", 1.0, 0.3333, 0.2289], ["H", 0.3333, 1.0, 0.2501], ["H", 0.1667, 0.1667, 0.2501], ["H", 0.3333, 0.5, 0.2501], ["H", 0.5, 0.8333, 0.2501], ["H", 0.6667, 0.6667, 0.2501], ["H", 0.6667, 0.1667, 0.2501], ["H", 0.8333, 0.5, 0.2501], ["H", 0.0, 0.8333, 0.2501], ["H", 1.0, 0.3333, 0.2501], ["O", 0.4846, 0.9947, 0.8671], ["Zn", 0.5355, 0.8533, 0.9459], ["Zn", 0.858, 0.5649, 0.7495], ["O", 0.7785, 0.7503, 0.9091], ["O", 0.0608, 0.3492, 0.8704], ["O", 0.6843, 0.8367, 0.9635], ["O", 0.0042, 0.1737, 0.9756], ["O", 0.7647, 0.7069, 0.852], ["Zn", 0.2774, 0.5384, 0.7614], ["O", 0.827, 0.1585, 0.6216], ["O", 0.0156, 0.4873, 0.9627], ["Zn", 0.0086, 0.4274, 0.7326], ["Zn", 0.6591, 0.8368, 0.6935], ["O", 0.4786, 0.8147, 0.6775], ["Zn", 0.2525, 0.7792, 0.743], ["O", 0.6597, 0.4254, 0.8338], ["O", 0.0432, 0.6209, 0.7295], ["Zn", 0.626, 0.0068, 0.8912], ["O", 0.5291, 0.8063, 0.9085], ["Zn", 0.5221, 0.2447, 0.8254], ["Zn", 0.3362, 0.0195, 0.9449], ["O", 0.6335, 0.0777, 0.7141], ["O", 0.039, 0.7587, 0.9005], ["Zn", 0.427, 0.7587, 0.7842], ["O", 0.5657, 0.4173, 0.9072], ["Zn", 0.3925, 0.0047, 0.7928], ["O", 0.347, 0.682, 0.9606], ["Zn", 0.9556, 0.0538, 0.8706], ["Zn", 0.3819, 0.5461, 0.9435], ["Zn", 0.8497, 0.4779, 0.8159], ["O", 0.4758, 0.1162, 0.6664], ["Zn", 0.4177, 0.3994, 0.8862], ["Zn", 0.3299, 0.5005, 0.6339], ["O", 0.0754, 0.0379, 0.7293], ["O", 0.686, 0.4546, 0.6717], ["La", 0.8935, 0.9351, 0.7652], ["Zn", 0.5632, 0.6293, 0.7414], ["Zn", 0.1766, 0.3192, 0.8455], ["O", 0.7504, 0.1394, 0.9185], ["O", 0.8925, 0.6171, 0.787], ["Zn", 0.9864, 0.8185, 0.6396], ["Zn", 0.8532, 0.4949, 0.9464], ["O", 0.9852, 0.5099, 0.6222], ["O", 0.8248, 0.6589, 0.621], ["O", 0.7902, 0.2724, 0.6703], ["Zn", 0.0934, 0.722, 0.6945], ["O", 0.3692, 0.3915, 0.8495], ["O", 0.0388, 0.8993, 0.7981], ["La", 0.4417, 0.3165, 0.6594], ["O", 0.3981, 0.2317, 0.7152], ["Zn", 0.6872, 0.7944, 0.8787], ["O", 0.005, 0.2963, 0.7037], ["La", 0.638, 0.3002, 0.7109], ["O", 0.2468, 0.693, 0.8767], ["O", 0.8125, 0.3636, 0.7434], ["Zn", 0.9022, 0.8375, 0.8276], ["Zn", 0.2587, 0.0371, 0.7299], ["O", 0.3281, 0.6652, 0.6198], ["O", 0.2542, 0.9361, 0.7646], ["Zn", 0.7994, 0.4754, 0.6394], ["O", 0.2123, 0.6619, 0.7798], ["O", 0.647, 0.3185, 0.6198], ["O", 0.3161, 0.1572, 0.6201], ["Zn", 0.1653, 0.673, 0.6369], ["O", 0.5172, 0.5151, 0.9616], ["Zn", 0.3441, 0.0087, 0.6375], ["O", 0.4467, 0.8263, 0.7464], ["La", 0.7106, 0.0413, 0.8192], ["O", 0.8704, 0.3106, 0.8088], ["O", 0.494, 0.4966, 0.6202], ["O", 0.4674, 0.601, 0.7798], ["O", 0.2634, 0.8902, 0.7068], ["O", 0.842, 0.6579, 0.9608], ["Zn", 0.635, 0.9634, 0.7454], ["O", 0.4627, 0.8859, 0.8129], ["Zn", 0.4276, 0.815, 0.85], ["O", 0.1105, 0.3603, 0.7571], ["O", 0.9616, 0.7832, 0.6791], ["Zn", 0.1429, 0.1511, 0.6346], ["Zn", 0.6598, 0.6608, 0.637], ["Zn", 0.0926, 0.7566, 0.7861], ["La", 0.9954, 0.2876, 0.9172], ["Zn", 0.452, 0.9636, 0.6946], ["O", 0.1656, 0.1441, 0.6729], ["O", 0.7639, 0.9935, 0.8655], ["O", 0.9701, 0.5906, 0.8465], ["O", 0.5006, 0.0044, 0.9606], ["O", 0.1575, 0.6066, 0.6735], ["O", 0.7547, 0.8606, 0.8061], ["Zn", 0.3464, 0.62, 0.6904], ["Zn", 0.0078, 0.9805, 0.6913], ["O", 0.1686, 0.8413, 0.6228], ["O", 0.9818, 0.9793, 0.6206], ["O", 0.0587, 0.9823, 0.8536], ["O", 0.2987, 0.438, 0.6711], ["O", 0.1606, 0.3261, 0.6193], ["Zn", 0.6883, 0.6809, 0.9433], ["Zn", 0.6534, 0.1678, 0.6414], ["Zn", 0.0765, 0.5222, 0.8613], ["O", 0.6984, 0.5575, 0.7301], ["O", 0.9309, 0.4781, 0.9113], ["O", 0.0843, 0.2017, 0.8143], ["La", 0.5723, 0.5845, 0.822], ["La", 0.2143, 0.2916, 0.7165], ["Zn", 0.8135, 0.1451, 0.6972], ["O", 0.1694, 0.8484, 0.9601], ["O", 0.2628, 0.0181, 0.9101], ["La", 0.0103, 0.9091, 0.9265], ["O", 0.8388, 0.9981, 0.678], ["O", 0.4989, 0.9891, 0.62], ["O", 0.5044, 0.694, 0.8563], ["La", 0.1535, 0.6738, 0.925], ["O", 0.7048, 0.8291, 0.7324], ["O", 0.6734, 0.3384, 0.9613], ["La", 0.2413, 0.9337, 0.8674], ["Zn", 0.6543, 0.1764, 0.944], ["Zn", 0.384, 0.6371, 0.8887], ["O", 0.014, 0.1006, 0.9083], ["Zn", 0.1609, 0.0783, 0.8166], ["La", 0.8089, 0.5668, 0.8806], ["Zn", 0.0189, 0.3001, 0.7915], ["O", 0.3364, 0.0897, 0.8254], ["Zn", 0.8222, 0.9957, 0.6382], ["O", 0.5812, 0.1631, 0.7953], ["O", 0.6602, 0.8296, 0.6203], ["La", 0.0211, 0.3596, 0.6574], ["Zn", 0.7614, 0.6346, 0.6931], ["Zn", 0.5006, 0.3417, 0.9423], ["Zn", 0.7508, 0.2464, 0.7746], ["O", 0.295, 0.464, 0.9104], ["Zn", 0.497, 0.828, 0.6382], ["O", 0.7902, 0.0829, 0.7702], ["O", 0.3555, 0.1881, 0.9626], ["O", 0.6304, 0.673, 0.6745], ["O", 0.3693, 0.5429, 0.7251]]}, "definitions": "The barrier for holes is the channel's valence edge less the insulator's, and that for electrons is the insulator's conduction edge less the channel's. By our own rule, the glass's valence edge passes over one filled level for every 20 anions, which in oxides usually puts it 0.2 to 0.7 eV under the highest, and with nitrogen can put it further. Its conduction edge passes over up to as many empty levels that are spread over fewer than ten atoms.", "run_times": ["r²SCAN and HSE06 on the channel's crystal (4 atoms): 11 s on 16 vCPUs (Intel Xeon).", "melt, quench and vibrations of the glass with PET-MAD, 6 runs (126 atoms): 1,980 to 3,028 s each on 4 vCPUs (AMD EPYC).", "r²SCAN relaxation of the glass in the DFT code, 6 runs (126 atoms): 146 to 790 s each on 16 vCPUs (AMD EPYC).", "levels of the glass in the DFT code, once with HSE06 and twice with dielectric-dependent PBE0, 6 runs (126 atoms): 514 to 876 s each on 16 vCPUs (AMD EPYC).", "melt and quench of the insulator on the channel with PET-MAD, 10 runs (303 atoms): 1,223 to 1,751 s each on 16 vCPUs (AMD EPYC).", "r²SCAN relaxation of the stack in the DFT code, 10 runs (393 atoms): 594 to 1,675 s each on 16 vCPUs (Intel Xeon)."]}